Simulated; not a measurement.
{"formula": "Na4PdGeO6", "space_group": "C2", "property": "refractive index and optical absorption", "method": {"name": "r²SCAN by independent particles, moved to HSE06's gap, without excitons, local fields, phonons or spin–orbit coupling", "program": "dft", "known_error": "In our tests on 54 crystals with direct gaps over 1.2 eV, it missed the refractive index measured below the gap by 3% on average, while Abbe numbers were about a quarter too high, and absorption near the edge was often only half the measured."}, "notes": ["If this gap lies between the filled and the empty d levels of Pd, excitations within that shell can absorb light far below it.", "The onsets share the error of HSE06's gap. We have no test on such crystals, and in our tests on nine compounds of Pd, Pt or Ir without moments, none an oxide, fluoride or chloride, HSE06 missed the measured gap by 0.3 eV on average, either way.", "Coordinates of k are in the reciprocal axes of the conventional cell.", "The remaining notes are on the crystal's structure and ground state.", "In our tests on compounds of Rh, Ir, Pd, Pt or Au with oxygen or a halogen, the gap in r²SCAN was typically 30 to 50% narrower than HSE06's, which may itself be too wide."], "structure": {"cell": {"a": 5.287, "b": 9.158, "c": 5.61, "beta": 108.71}, "sites": [["Na", "2a", 0, 0, 0], ["Na", "2a", 0, 0.3156, 0], ["Na", "2a", 0, 0.6642, 0], ["Na", "2b", 0, 0.1587, 0.5], ["Pd", "2b", 0, 0.826, 0.5], ["Ge", "2b", 0, 0.4917, 0.5], ["O", "4c", 0.1987, 0.6514, 0.704], ["O", "4c", 0.2335, 0.477, 0.2966], ["O", "4c", 0.2436, 0.3482, 0.7041]], "relaxed_in": "r²SCAN", "starting_structure": "a calculated one from the Open Quantum Materials Database"}, "values": {"refractive_index_at_long_wavelengths": 2.1, "electronic_permittivity": 4.41, "refractive_index_at_589_nm": 2.22, "refractive_index_at_589_nm_by_polarisation": {"perpendicular to the ab plane": 2.03, "along b": 2.3, "along a": 2.31}, "birefringence_at_long_wavelengths": 0.22, "birefringence_at_589_nm": 0.278, "abbe_number": 12, "onset_of_direct_absorption_at_1_per_μm_eV": 3.41, "onset_above_band_gap_eV": 0.09, "onset_of_direct_absorption_at_10_per_μm_eV": 3.58, "direct_absorption_at_589_nm_per_μm": 0, "efficiency_of_an_ideal_solar_cell_0.5_μm_thick_by_direct_absorption_percent": 1.6}, "ground_state": {"method": "r²SCAN", "program": "dft", "energy_above_hull_meV_per_atom": 19, "magnetic_order": "none"}, "notes_on_the_results": {"notes": ["Every transition is moved up by 1.29 eV, which makes the least direct gap 3.38 eV, as in HSE06. The band gap in HSE06 is 3.32 eV, and without phonons nothing is absorbed between the two.", "The transition across r²SCAN's least direct gap, at a point near k = (0.68, 0, −0.27), is weak: its Kane energy 2|p|²/m is 0.03 eV, as a mean over polarisations. No transition at that point up to 3.0 eV higher has a mean Kane energy of 1 eV.", "The polarisations' onsets lie close together: their spread, from where one reaches 1 per μm to where all do, is 0.07 eV.", "Up to 10 eV, the mean ε₂, smoothed by 0.1 eV, has peaks of 4.5 at 3.8 eV, 7.8 at 4.8 eV and 5.4 at 5.9 eV."]}, "run_times": {"this_property": ["HSE06 single point with band energies (12 atoms, 80 k-points, bands at 6 k-points): 25 s on 16 vCPUs (Intel Xeon).", "r²SCAN single point with independent-particle optics (12 atoms, 135 k-points, 88 bands, k·p interpolation between the k-points): 84 s on 4 vCPUs (Intel Xeon).", "r²SCAN single point with independent-particle optics (12 atoms, 135 k-points, 1 k-point for the optics, 22 empty bands): 37 s on 4 vCPUs (Intel Xeon).", "Together these used 15 vCPU-minutes."]}}